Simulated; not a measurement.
{"formula": "CoC2O4·2H2O", "space_group": "C2/c", "property": "phonon spectrum", "method": {"name": "harmonic phonons by finite displacements in r²SCAN+U+rVV10", "program": "The DFT code for the forces and phonopy 4.13 for the interpolation, with our own scripts for the force constants and sums", "known_error": "In our tests of r²SCAN on magnetic insulators, mostly with a U, the highest optical frequency at Γ, without any longitudinal shift, was typically 1% from the measured one and at worst 35% (17 crystals), and the entropy, which lacks the spins' part, up to 22% too low (4)."}, "notes": ["The force constants are from frozen waves at 8 distinct wavevectors, on a superlattice that is at least 10 Å across.", "Its magnetic state has less symmetry than its space group, as has any distortion that comes with it, which can split modes, and where it makes two kinds of one named point, the softer is listed.", "The LO–TO splitting is from Born charges and ε∞ found by perturbation theory with PBEsol+U, on the crystal as relaxed in PBEsol+U, with a U of 3.32 eV on Co, so the longitudinal modes and the highest frequency are less sure than the rest.", "The optical frequencies at Γ are without the shift of the longitudinal modes.", "The sums over the modes are given whether or not the crystal survives to each temperature, and leave out anharmonicity, thermal expansion and the spins' part.", "An instability between the calculated wavevectors could be missed, as could a weak one to a uniform strain.", "The Debye temperature is that of a Debye spectrum with the same mean frequency, and can lie far from the usual one, which rests on the sound waves.", "Wavevectors q are in the reciprocal axes of the conventional cell.", "The remaining notes are on the crystal's structure and ground state.", "In our tests on oxides, the gap in r²SCAN with a U missed measured ones by 0.5 eV on average, and was about as often too wide as too narrow.", "r²SCAN+U+rVV10 can choose the wrong magnetic order, or give one to a crystal that really has none."], "caution": "Some of these results are doubtful; see the notes after them.", "structure": {"cell": {"a": 11.061, "b": 5.441, "c": 9.382, "beta": 124.47}, "sites": [["Co", "4e", 0, 0.0605, 0.25], ["H", "8f", 0.1681, 0.1531, 0.1434], ["H", "8f", 0.2307, 0.3784, 0.6522], ["C", "8f", 0.0511, 0.4382, 0.8505], ["O", "8f", 0.0885, 0.3565, 0.4247], ["O", "8f", 0.0888, 0.2327, 0.9235], ["O", "8f", 0.1837, 0.0559, 0.2403]], "relaxed_in": "r²SCAN+U+rVV10 (U = 2.3 eV on Co)", "starting_structure": "a measured one from the Crystallography Open Database"}, "values": {"has_imaginary_modes": false, "highest_frequency_cm-1": 3608, "optical_frequencies_at_gamma_cm-1": [66, 87, 113, 115, 149, 158, 161, 168, 168, 175, 198, 198, 201, 206, 220, 222, 239, 241, 244, 268, 271, 282, 288, 303, 308, 320, 329, 370, 371, 442, 445, 470, 474, 507, 531, 533, 534, 605, 605, 613, 622, 741, 743, 778, 797, 841, 841, 852, 858, 870, 873, 881, 889, 926, 928, 1346, 1360, 1460, 1461, 1559, 1567, 1593, 1611, 1630, 1636, 1647, 1649, 3430, 3431, 3433, 3469, 3470, 3475, 3482, 3488], "highest_longitudinal_frequency_at_gamma_cm-1": 3608, "frequencies_at_zone_boundary_cm-1": {"q = (0, 0, 1/2)": [43, 43, 49, 50, 115, 115, 138, 138, 161, 161, 166, 166, 184, 184, 200, 200, 219, 219, 244, 244, 254, 254, 264, 264, 277, 277, 307, 307, 331, 331, 367, 367, 442, 442, 471, 471, 532, 532, 566, 566, 603, 603, 614, 614, 742, 742, 817, 817, 828, 828, 842, 842, 876, 877, 900, 900, 919, 919, 1366, 1366, 1459, 1459, 1565, 1565, 1604, 1605, 1624, 1624, 1653, 1654, 3430, 3430, 3442, 3443, 3470, 3470, 3547, 3547], "q = (1, 0, 0)": [51, 59, 63, 63, 97, 117, 126, 138, 142, 150, 178, 181, 183, 205, 216, 218, 220, 223, 227, 240, 240, 243, 259, 260, 279, 279, 302, 304, 318, 323, 384, 384, 436, 443, 475, 479, 531, 533, 544, 554, 595, 602, 605, 619, 741, 747, 806, 820, 831, 840, 848, 852, 866, 870, 910, 914, 921, 923, 1356, 1357, 1459, 1461, 1562, 1569, 1598, 1600, 1612, 1636, 1646, 1662, 3432, 3435, 3436, 3438, 3469, 3472, 3514, 3516], "q = (1, 0, 1/2)": [51, 51, 68, 68, 77, 77, 122, 122, 144, 144, 182, 182, 191, 191, 210, 210, 224, 224, 231, 231, 236, 236, 267, 267, 279, 279, 310, 310, 321, 321, 380, 380, 445, 445, 480, 480, 522, 523, 532, 533, 605, 605, 616, 616, 744, 745, 790, 790, 841, 841, 863, 863, 880, 880, 891, 892, 930, 930, 1353, 1353, 1461, 1461, 1563, 1563, 1604, 1604, 1627, 1627, 1653, 1653, 3432, 3432, 3457, 3457, 3470, 3470, 3480, 3480], "q = (1/2, 1/2, 0)": [53, 75, 91, 98, 112, 123, 147, 152, 153, 171, 178, 181, 185, 191, 201, 207, 219, 221, 228, 231, 234, 245, 251, 257, 278, 278, 308, 323, 340, 343, 370, 374, 446, 451, 472, 477, 527, 530, 565, 568, 572, 584, 614, 616, 766, 778, 794, 805, 821, 825, 842, 843, 873, 883, 886, 891, 919, 922, 1342, 1347, 1459, 1460, 1575, 1582, 1587, 1592, 1650, 1666, 1676, 1715, 3431, 3433, 3441, 3442, 3472, 3478, 3485, 3488], "q = (1/2, 1/2, 1/2)": [61, 66, 82, 103, 113, 123, 148, 154, 159, 161, 171, 178, 193, 196, 205, 211, 217, 223, 226, 227, 232, 240, 254, 258, 277, 280, 313, 323, 333, 336, 376, 378, 448, 449, 474, 474, 527, 531, 560, 568, 578, 583, 615, 615, 773, 775, 792, 794, 826, 832, 842, 843, 870, 881, 890, 892, 919, 920, 1344, 1345, 1459, 1460, 1580, 1582, 1584, 1590, 1653, 1660, 1682, 1713, 3431, 3435, 3438, 3445, 3474, 3476, 3486, 3488]}, "dispersion_cm-1": {"(ζ, 0, 0)": {"ζ = 0": [0, 0, 0, 66, 87, 113, 115, 149, 158, 161, 168, 173, 178, 198, 199, 201, 206, 220, 222, 239, 241, 245, 271, 272, 282, 303, 306, 308, 320, 329, 371, 384, 443, 445, 474, 477, 531, 533, 534, 564, 605, 605, 613, 622, 741, 743, 797, 802, 841, 841, 858, 861, 870, 881, 889, 890, 926, 928, 1354, 1360, 1460, 1461, 1560, 1567, 1593, 1611, 1630, 1636, 1647, 1650, 3431, 3433, 3442, 3469, 3470, 3482, 3488, 3535], "ζ = 1/2*": [29, 39, 60, 76, 80, 109, 128, 131, 144, 155, 174, 180, 186, 193, 203, 212, 217, 218, 231, 240, 242, 246, 266, 272, 276, 283, 304, 307, 324, 327, 374, 383, 442, 442, 476, 476, 531, 532, 537, 554, 604, 604, 610, 616, 743, 744, 801, 810, 838, 842, 847, 856, 875, 876, 894, 897, 925, 926, 1356, 1360, 1460, 1461, 1561, 1568, 1598, 1607, 1622, 1631, 1648, 1656, 3429, 3435, 3437, 3455, 3470, 3471, 3506, 3521], "ζ = 1": [51, 59, 63, 63, 97, 117, 126, 138, 142, 150, 178, 181, 183, 205, 216, 218, 220, 223, 227, 240, 240, 243, 259, 260, 279, 279, 302, 304, 318, 323, 384, 384, 436, 443, 475, 479, 531, 533, 544, 554, 595, 602, 605, 619, 741, 747, 806, 820, 831, 840, 848, 852, 866, 870, 910, 914, 921, 923, 1356, 1357, 1459, 1461, 1562, 1569, 1598, 1600, 1612, 1636, 1646, 1662, 3432, 3435, 3436, 3438, 3469, 3472, 3514, 3516]}, "(0, ζ, 0)": {"ζ = 0": [0, 0, 0, 66, 87, 113, 116, 149, 158, 161, 168, 172, 175, 198, 198, 202, 207, 220, 222, 239, 241, 243, 268, 271, 282, 288, 303, 320, 326, 350, 370, 372, 442, 450, 470, 475, 507, 531, 533, 534, 605, 605, 621, 622, 741, 773, 778, 797, 841, 841, 852, 858, 870, 873, 881, 889, 926, 928, 1346, 1360, 1460, 1461, 1559, 1567, 1593, 1613, 1630, 1647, 1649, 1752, 3430, 3431, 3433, 3470, 3472, 3475, 3487, 3490], "ζ = 1/2*": [53, 74, 78, 104, 117, 131, 138, 161, 163, 166, 170, 176, 179, 195, 206, 209, 212, 222, 226, 231, 238, 246, 253, 262, 275, 279, 307, 328, 332, 336, 376, 378, 448, 449, 473, 475, 529, 531, 553, 571, 583, 587, 614, 616, 766, 781, 792, 806, 821, 826, 842, 843, 867, 883, 891, 894, 919, 922, 1341, 1346, 1459, 1460, 1578, 1582, 1583, 1591, 1655, 1663, 1668, 1724, 3431, 3432, 3433, 3448, 3472, 3478, 3490, 3494], "ζ = 1": [51, 59, 63, 63, 97, 117, 126, 138, 142, 150, 178, 181, 183, 205, 216, 218, 220, 223, 227, 240, 240, 243, 259, 260, 279, 279, 302, 304, 318, 323, 384, 384, 436, 443, 475, 479, 531, 533, 544, 554, 595, 602, 605, 619, 741, 747, 806, 820, 831, 840, 848, 852, 866, 870, 910, 914, 921, 923, 1356, 1357, 1459, 1461, 1562, 1569, 1598, 1600, 1612, 1636, 1646, 1662, 3432, 3435, 3436, 3438, 3469, 3472, 3514, 3516]}, "(0, 0, ζ)": {"ζ = 0": [0, 0, 0, 66, 87, 113, 115, 149, 158, 161, 168, 168, 175, 198, 199, 201, 206, 220, 222, 239, 241, 245, 270, 271, 282, 303, 308, 319, 329, 329, 370, 371, 442, 445, 471, 474, 531, 533, 534, 604, 605, 613, 621, 631, 741, 743, 788, 797, 841, 841, 857, 858, 870, 881, 886, 889, 926, 928, 1360, 1367, 1460, 1461, 1559, 1567, 1593, 1611, 1630, 1636, 1647, 1649, 3430, 3431, 3433, 3469, 3470, 3482, 3488, 3608], "ζ = 1/4*": [21, 24, 57, 72, 73, 121, 126, 146, 159, 162, 166, 167, 177, 193, 199, 200, 212, 220, 232, 242, 243, 247, 266, 272, 278, 295, 307, 314, 328, 331, 369, 369, 443, 444, 471, 473, 531, 533, 541, 600, 604, 604, 611, 627, 742, 743, 797, 806, 840, 841, 842, 851, 875, 879, 890, 895, 923, 925, 1362, 1367, 1460, 1460, 1561, 1567, 1597, 1609, 1626, 1630, 1651, 1652, 3430, 3431, 3434, 3461, 3470, 3470, 3511, 3588], "ζ = 1/2": [43, 43, 49, 50, 115, 115, 138, 138, 161, 161, 166, 166, 184, 184, 200, 200, 219, 219, 244, 244, 254, 254, 264, 264, 277, 277, 307, 307, 331, 331, 367, 367, 442, 442, 471, 471, 532, 532, 566, 566, 603, 603, 614, 614, 742, 742, 817, 817, 828, 828, 842, 842, 876, 877, 900, 900, 919, 919, 1366, 1366, 1459, 1459, 1565, 1565, 1604, 1605, 1624, 1624, 1653, 1654, 3430, 3430, 3442, 3443, 3470, 3470, 3547, 3547]}}, "density_of_states": {"bin_width_cm-1": 200, "percent_of_modes": [19, 22, 12, 8, 14, 0, 3, 7, 6, 0, 0, 0, 0, 0, 0, 0, 0, 10]}, "mean_frequency_cm-1": 914, "mean_frequency_by_element_cm-1": {"Co": 207, "H": 1705, "C": 965, "O": 488}, "debye_temperature_of_the_mean_frequency_K": 1754, "widest_gap_cm-1": 1677, "branch_groups": [{"branches": 30, "range_cm-1": [0, 350], "kinetic_energy_percent": {"O": 71, "Co": 18}}, {"branches": 2, "range_cm-1": [367, 394], "kinetic_energy_percent": {"O": 66, "Co": 28}}, {"branches": 2, "range_cm-1": [436, 451], "kinetic_energy_percent": {"O": 91}}, {"branches": 2, "range_cm-1": [470, 484], "kinetic_energy_percent": {"C": 65, "O": 33}}, {"branches": 8, "range_cm-1": [507, 631], "kinetic_energy_percent": {"O": 49, "H": 43}}, {"branches": 14, "range_cm-1": [739, 930], "kinetic_energy_percent": {"H": 55, "O": 25, "C": 19}}, {"branches": 2, "range_cm-1": [1341, 1367], "kinetic_energy_percent": {"O": 55, "C": 45}}, {"branches": 2, "range_cm-1": [1459, 1461], "kinetic_energy_percent": {"C": 63, "O": 37}}, {"branches": 8, "range_cm-1": [1559, 1752], "kinetic_energy_percent": {"H": 47, "C": 36, "O": 17}}, {"branches": 8, "range_cm-1": [3429, 3608], "kinetic_energy_percent": {"H": 94}}], "zero_point_energy_meV_per_atom": 170.0, "vibrational_free_energy_meV_per_atom": {"50 K": 170, "100 K": 169, "200 K": 162, "298 K": 151, "600 K": 91, "1000 K": -31}, "vibrational_entropy_J_per_K_mol_atoms": {"50 K": 1.0, "100 K": 3.4, "200 K": 8.7, "298 K": 13.3, "600 K": 24.2, "1000 K": 34.1}, "isochoric_heat_capacity_J_per_K_mol_atoms": {"50 K": 2.0, "100 K": 5.4, "200 K": 10.0, "298 K": 13.0, "600 K": 17.9, "1000 K": 20.8}, "isochoric_specific_heat_at_298_K_J_per_g_K": 0.923, "mean_on_site_force_constant_N_per_m": {"Co": 204, "H": 263, "C": 876, "O": 482}, "rms_displacement_along_one_axis_at_298_K_Å": null, "rms_displacement_along_one_axis_at_0_K_Å": null, "rms_displacement_by_axis_at_298_K_Å": null}, "ground_state": {"method": "r²SCAN+U+rVV10", "program": "dft", "energy_above_hull_meV_per_atom": 41, "magnetic_order": "antiferromagnetic"}, "notes_on_the_results": {"notes": ["No mode is imaginary at the wavevectors that were calculated. Between them the interpolation dips to 5i cm⁻¹ in a few modes, which is probably its own error.", "The zone's boundary is listed only where a wave doubles the cell. The softest mode there has 48% of its kinetic energy on O, 37% on Co and 14% on C, and moves the atoms mostly along b.", "The displacements are unsettled and may be far off, and the sums at 50 to 200 K are less sure than the rest, since they rest on the longest waves, which the interpolation makes too soft.", "The forces are those of its calculated antiferromagnetic order at 0 K.", "Its d or f orbitals are ordered, and how its modes split depends on which of their states the search found.", "The dispersion's lines are in the reciprocal axes of the conventional cell, and run from Γ up to the wave that doubles the primitive cell. A point with * is interpolated, which is least sure for the lowest branches, and can make a real mode imaginary. At ζ = 0 the longitudinal modes have their shift for that direction. The moments make some equivalent directions unlike. Each line is only one of those, and its indices don't say which. Here the interpolation may well make the lowest modes too soft.", "The remaining notes are on the crystal's structure and ground state.", "Its volume ends 6% smaller than in the measured structure from which it began. The calculation leaves out thermal and zero-point expansion."]}, "run_times": {"this_property": ["r²SCAN+U+rVV10 single point, 703 runs (spin-polarised): from 39 s (52 atoms, 48 k-points) to 3.3 min (104 atoms, 24 k-points) on 16 vCPUs (AMD EPYC), summing to 20 h.", "PBEsol+U single point, 2 runs (52 atoms, 24 k-points, spin-polarised): 20 to 34 s each on 16 vCPUs (AMD EPYC).", "PBEsol+U search for the lowest filling of the orbitals (52 atoms, 6 k-points, spin-polarised, light settings): 6.9 min on 4 vCPUs (AMD EPYC).", "PBEsol+U relaxation, 3 runs (52 atoms, spin-polarised): from 60 s (24 k-points, 2 steps) to 3.9 min (84 k-points, 2 steps) on 16 vCPUs (AMD EPYC), summing to 7.5 min.", "PBEsol+U single point with band energies, 2 runs (52 atoms, 84 k-points, spin-polarised): 1.7 min (bands at 37 k-points) and 2.5 min (bands at 107 k-points) on 16 vCPUs (AMD EPYC).", "PBEsol+U DFPT permittivity and Born charges with their ground state (52 atoms, 36 k-points, 4×4×4 k-mesh for the field's response in a reduced basis, spin-polarised): 13 min on 16 vCPUs (AMD EPYC).", "phonopy, phonon spectrum and thermal properties from given force constants (26 atoms): 19 s on 4 vCPUs (AMD EPYC).", "phonopy, phonon density of states from given force constants (26 atoms): 8 s on 4 vCPUs (AMD EPYC).", "phonopy, phonon dispersion from given force constants (26 atoms): 2 s on 4 vCPUs (Intel Xeon).", "Together these used 332 vCPU-hours."]}}